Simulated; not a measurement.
{"formula": "C4H14F5InN2", "space_group": "Ibam", "property": "electric field gradients and quadrupole couplings", "method": {"name": "r²SCAN+rVV10", "program": "dft", "known_error": "In our tests on 74 crystals, 83 quadrupole couplings of various elements lay typically 10% from the measured ones, and within 25% four times in five, though small ones can be far off."}, "notes": ["The gradients are for atoms at rest. Vzz is the tensor's principal value of largest size. A coupling is the size of eQVzz/h, for the isotope's tabulated quadrupole moment Q (Stone, IAEA, INDC(NDS)-0833, 2021). A site's number counts its element's sites in the structure's order.", "Spin–orbit coupling is left out, which can move the gradients at and beside In. In our tests it moved some heavy elements' by next to nothing, and Bi's in Bi₂Se₃ by over half.", "Our tests had no ²H, and no ¹⁴N in a molecule. Where water or a CH₃, NH₃ or NH₄ group turns, a measured coupling is an average, and can be far smaller.", "The remaining notes are on the crystal's structure and ground state.", "The gap in r²SCAN+rVV10 is typically 20 to 30% too narrow, by our tests."], "values": {"sites": {"N": {"Vzz_1e21_V_per_m2": 2.6, "asymmetry": 0.67, "isotope": "14N", "quadrupole_coupling_size_MHz": 1.28, "highest_NQR_line_MHz": 1.18}, "H1": {"Vzz_1e21_V_per_m2": 3.31, "asymmetry": 0.08, "isotope": "2H", "quadrupole_coupling_size_MHz": 0.229, "highest_NQR_line_MHz": 0.176}, "H2": {"Vzz_1e21_V_per_m2": 2.67, "asymmetry": 0.05, "isotope": "2H", "quadrupole_coupling_size_MHz": 0.184, "highest_NQR_line_MHz": 0.14}, "H3": {"Vzz_1e21_V_per_m2": 2.62, "asymmetry": 0.03, "isotope": "2H", "quadrupole_coupling_size_MHz": 0.181, "highest_NQR_line_MHz": 0.137}, "H4": {"Vzz_1e21_V_per_m2": 2.34, "asymmetry": 0.05, "isotope": "2H", "quadrupole_coupling_size_MHz": 0.162, "highest_NQR_line_MHz": 0.123}, "In": {"Vzz_1e21_V_per_m2": 8.83, "asymmetry": 0.03, "Vzz_axis": "along c (towards a neighbouring F)", "isotope": "115In", "quadrupole_coupling_size_MHz": 165, "highest_NQR_line_MHz": 27.5}, "C1": {"Vzz_1e21_V_per_m2": 3.45, "asymmetry": 0.17}, "C2": {"Vzz_1e21_V_per_m2": -0.79, "asymmetry": 0.73}, "F1": {"Vzz_1e21_V_per_m2": 11.1, "asymmetry": 0.06}, "F2": {"Vzz_1e21_V_per_m2": 7.58, "asymmetry": 0.33}}}, "structure": {"cell": {"a": 9.047, "b": 11.258, "c": 8.484}, "sites": [["N", "8j", 0.2136, 0.2832, 0], ["H", "8j", 0.205, 0.1929, 0], ["H", "16k", 0.0065, 0.3044, 0.1047], ["H", "16k", 0.1392, 0.4999, 0.1037], ["H", "16k", 0.2302, 0.1896, 0.3991], ["In", "4a", 0, 0, 0.25], ["C", "8j", 0.0641, 0.337, 0], ["C", "8j", 0.0761, 0.4713, 0], ["F", "4c", 0, 0, 0], ["F", "16k", 0.1604, 0.1296, 0.2414]], "relaxed_in": "r²SCAN+rVV10", "starting_structure": "a measured one from the Crystallography Open Database"}, "ground_state": {"method": "r²SCAN+rVV10", "program": "dft", "energy_above_hull_meV_per_atom": 51, "magnetic_order": "none"}, "notes_on_the_results": {"notes": ["By Löwdin's projections, In's p orbital along the axis of Vzz holds 0.32 electrons, and the two across it 0.33 each on average. These counts move charge from anions to cations, so they compare only between sites with like neighbours, and to about 0.03 electron. In our tests an imbalance of under 0.2 electron followed the gradient poorly."]}, "run_times": {"this_property": ["r²SCAN+rVV10 single point with electric field gradients (52 atoms, 96 k-points): 13 s on 16 vCPUs (AMD EPYC).", "r²SCAN+rVV10 single point (52 atoms, 96 k-points): 19 s on 16 vCPUs (AMD EPYC).", "Together these used 8.5 vCPU-minutes."]}}